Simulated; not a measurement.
{"formula": "TlGeAsO6", "space_group": "P312", "property": "relaxed structure and formation energy", "method": {"name": "r²SCAN", "program": "our DFT code", "known_error": "On oxides and halides in our tests, it missed measured formation enthalpies by 0.07 eV per atom and volumes by 1% on average. Its competing phases and elements may have used any of our builds. Put on one zero, their energies agreed within 0.13 meV per atom in nine of ten, but about one magnetic run in fifty ended in another state."}, "notes": ["A learned potential took the relaxation's first steps, and DFT finished it. No distortion of lower symmetry was looked for, except any that an order of spins or orbitals brings, so the crystal may be unstable against one.", "The values with spin–orbit coupling rest on a further run, with no atom moved. All the others leave it out. In our tests on six compounds, our DFT code and VASP differed by 0.01 eV per atom on average in the coupling's effect on the formation energy.", "The hull is built from a list of measured and predicted phases of these elements, in the same method. Most of those were relaxed by a learned potential and then loosely by DFT, which in a few left the potential's cell as it was.", "Without spin–orbit coupling, which lowers free atoms of Tl, Pb, Bi and Po, the cohesive energy is too high.", "Our list of phases has no other structure of this formula, so none was compared.", "The gap in r²SCAN is typically 20 to 30% too narrow, by our tests."], "values": {"formation_energy_eV_per_atom": -1.375, "energy_above_hull_meV_per_atom": 0, "cohesive_energy_eV_per_atom": 4.25, "band_gap_eV": 1.34, "gap_is_direct": false, "least_direct_gap_eV": 1.57, "density_g_per_cm3": 7.48, "volume_Å3_per_atom": 11.05, "magnetic_order": "none", "formation_energy_with_spin_orbit_eV_per_atom": -1.361, "band_gap_with_spin_orbit_eV": 1.35, "least_direct_gap_with_spin_orbit_eV": 1.59, "dimensions_of_bonding": 3, "is_polar": false, "nearest_neighbours_Å": {"As–O": 1.83, "Ge–O": 1.88, "Tl–O": 2.28}, "neighbours": {"Tl": "6 O at 2.28 Å [TlO₆ octahedron]", "Ge": "6 O at 1.88 Å [GeO₆ octahedron, angles 79 to 95°]", "As": "6 O at 1.83 Å [AsO₆ octahedron, angles 82 to 95°]", "O": "1 As at 1.83 Å, 1 Ge at 1.88 Å (As–O–Ge 100°) and 1 Tl at 2.28 Å"}, "shortest_distances_of_other_pairs_Å": {"Tl–Ge": 3.7}, "lowest_mixture_of_other_formulas": [{"formula": "TlAsO4", "space_group": "I4_1/a", "share_of_atoms": 0.667, "formation_energy_eV_per_atom": -1.122, "structure_is_from": "the Materials Project"}, {"formula": "GeO2", "space_group": "P4_2/mnm", "share_of_atoms": 0.333, "formation_energy_eV_per_atom": -1.818, "structure_is_from": "the Materials Project"}], "energy_above_that_mixture_meV_per_atom": -22}, "structure": {"cell": {"a": 4.918, "c": 4.746}, "sites": [["Tl", "1a", 0, 0, 0], ["Ge", "1d", "1/3", "2/3", 0.5], ["As", "1f", "2/3", "1/3", 0.5], ["O", "6l", 0.3766, 0.0075, 0.2845]], "relaxed_in": "r²SCAN", "before_relaxation": {"source": "a calculated one from the Alexandria database", "space_group": "P312", "cell": {"a": 4.999, "c": 4.812}, "sites": [["Tl", "1a", 0, 0, 0], ["Ge", "1d", "1/3", "2/3", 0.5], ["As", "1f", "2/3", "1/3", 0.5], ["O", "6l", 0.3775, 0.0069, 0.2835]]}}, "notes_on_the_results": {"notes": ["Through its 6 O, Tl shares corners with 6 Ge and 6 As. Through its 6 O, Ge shares edges with 3 As, and corners with 6 Tl. Through its 6 O, As shares edges with 3 Ge, and corners with 6 Tl.", "The formation energy is relative to hcp Tl, diamond Ge, black As (not its usual form) and O₂ molecules.", "The relaxed crystal is itself among the listed phases, one from Alexandria.", "No moments survive from a start with parallel spins.", "The band gap is indirect, from a point near k = (0.18, 0.16, 0.33) to Γ. The least direct gap lies at Γ. Here k is in the reciprocal axes of the conventional cell."]}, "run_times": {"relaxation_and_ground_state": ["The learned potential PET-MAD, first guess at the structure, which DFT may not use (9 atoms): 10 s on 4 vCPUs (AMD EPYC).", "Our DFT code, r²SCAN single point, 3 runs (9 atoms): from 3 s (80 k-points) to 14 s (8×8×8 k-mesh) on 4 vCPUs, summing to 29 s.", "Our DFT code, r²SCAN relaxation (9 atoms, 5×5×5 k-mesh, 5 steps): 6 s on 4 vCPUs (AMD EPYC).", "Our DFT code, r²SCAN single point with band energies, 2 runs (9 atoms, 5×5×5 k-mesh): 6 s (bands at 48 k-points) and 10 s (bands at 106 k-points) on 4 vCPUs (AMD EPYC).", "Our DFT code, r²SCAN+SOC single point with band energies (9 atoms, 80 k-points, bands at 8 k-points): 12 s on 4 vCPUs (Intel Xeon).", "Together these used 4.9 vCPU-minutes."]}}